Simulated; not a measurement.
{"formula": "Ca2LaAu", "space_group": "Pnma", "property": "plasma frequency and Fermi velocity", "method": {"name": "r²SCAN", "program": "The DFT code and BoltzTraP2 26.3.1", "known_error": "In our tests on 28 metals, its plasma frequencies missed the measured ones by 13% in the median and were mostly too high, most of all in the magnets Fe and FeSn, at 1.7 and 2.6 times the measured."}, "notes": ["BoltzTraP2 interpolated the bands from 1233 irreducible k-points. The sums over the Fermi surface are at 300 K, without spin–orbit coupling. The plasma frequency is Drude's, unscreened. All electrons are taken to have one mean free path λ, which isn't calculated. Correlations that make electrons heavier are left out.", "These are the figures of the magnetic order that is given, and can change much with that order.", "The remaining notes are on the crystal's structure and ground state.", "r²SCAN can give a metal moments that are too large, or that the real one lacks, and can choose the wrong order."], "structure": {"cell": {"a": 7.597, "b": 10.634, "c": 6.598}, "sites": [["Ca", "8d", 0.1738, 0.0638, 0.1694], ["La", "4c", 0.0305, 0.25, 0.635], ["Au", "4c", 0.3845, 0.25, 0.4294]], "relaxed_in": "r²SCAN", "starting_structure": "a calculated one from the Alexandria database"}, "values": {"plasma_frequency_eV": 1.64, "rms_fermi_velocity_1e5_m_per_s": 2.0, "resistivity_times_mean_free_path_1e-16_ohm_m2": 39.7, "lowest_plasma_frequency_eV": 1.59, "highest_plasma_frequency_eV": 1.7, "resistivity_times_mean_free_path_along_best_axis_1e-16_ohm_m2": 38.4, "resistivity_times_mean_free_path_along_worst_axis_1e-16_ohm_m2": 40.7, "spin_polarisation_of_current_percent": 17}, "ground_state": {"method": "r²SCAN", "program": "dft", "energy_above_hull_meV_per_atom": 47, "magnetic_order": "ferromagnetic"}, "notes_on_the_results": {"notes": ["The plasma frequency is 1.70 eV along c, 1.63 along b and 1.59 along a, with a root mean square of 1.64.", "The resistivity times λ is 38.4 × 10⁻¹⁶ Ω m² along c, 40.1 along a and 40.7 along b, with a harmonic mean of 39.7.", "The mean plasma frequency is 1.25 eV for the majority spin and 1.06 eV for the minority spin, which add in squares. In these sums the two spins have 0.44 and 0.42 states per eV and atom, with root-mean-square velocities of 2.13 and 1.85 × 10⁵ m/s. With one relaxation time, the current's spin polarisation is 17%, in favour of the majority spin."]}, "run_times": {"this_property": ["r²SCAN single point with band energies, 11 runs (16 atoms, 180 k-points, spin-polarised): from 64 s (bands at 81 k-points) to 6.4 min (bands at 320 k-points) on 16 vCPUs, summing to 32 min.", "BoltzTraP2, band interpolation and Boltzmann transport, 5 runs (16 atoms, 24 bands): from 3 s (81 irreducible k-points) to 13 s (1,233 irreducible k-points) on 4 vCPUs (AMD EPYC), summing to 30 s.", "Together these used 8.6 vCPU-hours."]}}